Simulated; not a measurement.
{"formula": "GaMo4S8", "space_group": "F-43m", "property": "the band gap in LAK, TASK, mTASK or HLE17, semilocal stand-ins for a hybrid", "method": {"name": "a meta-GGA made for gaps, starting from the crystal as relaxed in r²SCAN", "program": "VASP 6.6.1", "settings": {"functional": "mTASK"}, "run_in": "mTASK", "in_general": "Each meta-GGA is self-consistent on the ground state's structure and magnetic order, without spin–orbit coupling. Against measured gaps, our mean signed errors for s–p semiconductors and for insulators over 4.5 eV were: TASK +0.1 and −0.5 eV, mTASK +0.4 and +0.5, LAK −0.2 and −2.4, HLE17 −0.3 and −1.7, and r²SCAN −0.6 and −2.5. All were low for oxides with empty d shells, and TASK averaged −0.7 in oxides and fluorides. VASP gives the levels, and our own scripts find the band edges. Any check in GPAW calls Libxc through a wrapper of our own for LAK and HLE17, and makes some of its PAW files afresh."}, "structure": {"cell": {"a": 9.79}, "sites": [["Ga", "4a", 0, 0, 0], ["Mo", "16e", 0.3984, 0.3984, 0.3984], ["S", "16e", 0.135, 0.135, 0.135], ["S", "16e", 0.6331, 0.6331, 0.6331]], "relaxed_in": "r²SCAN", "starting_structure": "a measured one from the Crystallography Open Database"}, "values": {"band_gap_in_mTASK_in_eV": 0.31, "excess_of_the_least_direct_gap_over_the_band_gap_in_mTASK_in_eV": 0.04}, "notes_on_the_results": {"notes": ["Band gap in mTASK, by VASP, on the structure and in the magnetic order that r²SCAN gave: 0.31 eV, indirect, from X to W. Both edges belong to the minority spin. The least direct gap within one spin is 0.35 eV, at W.", "Band gap in r²SCAN itself, by our DFT code in the ground state: 0.21 eV, indirect, from X to Γ.", "Moments within atomic spheres in mTASK: Mo 0.19 μB (r²SCAN has 0.17)."]}, "run_times": {"this_calculation": ["VASP, mTASK ground state and band-edge search, including its r²SCAN start (13 atoms, 72 k-points, spin-polarised): 18 min on 16 vCPUs (AMD EPYC)."]}}